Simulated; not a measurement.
{"formula": "Al2Se3", "space_group": "Cc", "property": "refractive index and optical absorption", "method": {"name": "r²SCAN by independent particles, moved to HSE06's gap, without excitons, local fields, phonons or spin–orbit coupling", "program": "dft", "known_error": "In our tests on 54 crystals with direct gaps over 1.2 eV, it missed the refractive index measured below the gap by 3% on average, while Abbe numbers were about a quarter too high, and absorption near the edge was often only half the measured."}, "notes": ["The onsets share the error of HSE06's gap. In our tests on 150 semiconductors to which it gave 1 to 4 eV, HSE06 missed the measured gap by 0.3 eV on average, and was up to about 1 eV too narrow in ionic ones.", "The remaining notes are on the crystal's structure and ground state.", "The gap in r²SCAN is typically 20 to 30% too narrow, by our tests."], "values": {"refractive_index_at_long_wavelengths": 2.34, "electronic_permittivity": 5.48, "refractive_index_at_589_nm": 2.46, "refractive_index_at_589_nm_by_polarisation": {"at 20° from a": 2.44, "along b": 2.46, "at 51° from c": 2.48}, "birefringence_at_long_wavelengths": 0.034, "birefringence_at_589_nm": 0.038, "abbe_number": 15, "onset_of_direct_absorption_at_1_per_μm_eV": 3.19, "onset_above_band_gap_eV": 0.29, "onset_of_direct_absorption_at_10_per_μm_eV": 4.16, "direct_absorption_at_589_nm_per_μm": 0, "efficiency_of_an_ideal_solar_cell_0.5_μm_thick_by_direct_absorption_percent": 3.7}, "structure": {"cell": {"a": 11.823, "b": 6.778, "c": 7.392, "beta": 121.09}, "sites": [["Al", "4a", 0, 0.0658, 0], ["Al", "4a", 0.1589, 0.4036, 0.4878], ["Se", "4a", 0.0291, 0.4141, 0.1034], ["Se", "4a", 0.2021, 0.0885, 0.6276], ["Se", "4a", 0.3628, 0.4111, 0.1151]], "relaxed_in": "r²SCAN", "starting_structure": "a measured one from the Crystallography Open Database"}, "ground_state": {"method": "r²SCAN", "program": "dft", "energy_above_hull_meV_per_atom": 0, "magnetic_order": "none"}, "notes_on_the_results": {"notes": ["Every transition is moved up by 0.38 eV, which makes the least direct gap 2.91 eV, as in HSE06. That is also its band gap, to within 0.02 eV.", "The transition across r²SCAN's least direct gap, at Γ, is allowed: its Kane energy 2|p|²/m is 1.8 eV, as a mean over polarisations.", "Some polarisation reaches 1 per μm at 2.94 eV, and at 3.54 eV all of them do, a spread of 0.60 eV.", "Up to 10 eV, the mean ε₂, smoothed, has a peak of 11 at 6.8 eV.", "Sunlight (AM1.5G) offers 2.5 mA/cm² above the band gap of 2.90 eV, of which a film 500 nm thick on a mirror, with no reflection at its front, absorbs 1.5. With only the radiative loss of a perfect absorber with that gap, a film's efficiency would be 3.7%."]}, "run_times": {"this_property": ["HSE06 single point with band energies (10 atoms, 36 k-points, bands at 5 k-points): 99 s on 16 vCPUs (AMD EPYC).", "r²SCAN single point with independent-particle optics, 2 runs (10 atoms, 4×4×4 k-mesh): 20 s (1 k-point for the optics, 21 empty bands) and 5.0 min (47 empty bands) on 4 vCPUs.", "Together these used 48 vCPU-minutes."]}}